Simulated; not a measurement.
{"formula": "VPd6Au2", "space_group": "P-62m", "property": "plasma frequency and Fermi velocity", "method": {"name": "r²SCAN", "program": "The DFT code and BoltzTraP2 26.3.1", "known_error": "In our tests on 28 metals, its plasma frequencies missed the measured ones by 13% in the median and were mostly too high, most of all in the magnets Fe and FeSn, at 1.7 and 2.6 times the measured."}, "notes": ["BoltzTraP2 interpolated the bands from 2736 irreducible k-points. The sums over the Fermi surface are at 300 K, without spin–orbit coupling. The plasma frequency is Drude's, unscreened. All electrons are taken to have one mean free path λ, which isn't calculated. Correlations that make electrons heavier are left out.", "These are the figures of the magnetic order that is given, and can change much with that order."], "caution": "The crystal's structure or ground state is in some doubt; see the notes after the results.", "structure": {"cell": {"a": 7.598, "c": 2.784}, "sites": [["V", "1a", 0, 0, 0], ["Pd", "3f", 0.3435, 0, 0], ["Pd", "3g", 0.7155, 0, 0.5], ["Au", "2d", "1/3", "2/3", 0.5]], "relaxed_in": "r²SCAN", "starting_structure": "a calculated one from the Alexandria database"}, "values": {"plasma_frequency_eV": 3.4, "rms_fermi_velocity_1e5_m_per_s": 3.94, "resistivity_times_mean_free_path_1e-16_ohm_m2": 18.2, "lowest_plasma_frequency_eV": 2.4, "highest_plasma_frequency_eV": 4.81, "resistivity_times_mean_free_path_along_best_axis_1e-16_ohm_m2": 9.7, "resistivity_times_mean_free_path_along_worst_axis_1e-16_ohm_m2": 32.5}, "ground_state": {"method": "r²SCAN", "program": "dft", "energy_above_hull_meV_per_atom": 13, "magnetic_order": "antiferromagnetic"}, "notes_on_the_results": {"notes": ["The plasma frequency is 2.40 eV in the ab plane and 4.81 along c, with a root mean square of 3.40. On their own k-mesh, these sums have 0.44 states per eV and atom at the Fermi level.", "The resistivity times λ is 32.5 × 10⁻¹⁶ Ω m² in the ab plane and 9.70 along c, with a harmonic mean of 18.2.", "The remaining notes are on the crystal's structure and ground state.", "Only some starts reach its moments, and DFT often gives such a metal moments that the real one lacks, so this one's may not be real."]}, "run_times": {"this_property": ["r²SCAN single point with band energies, 29 runs (18 atoms, 441 k-points, spin-polarised): from 55 s (bands at 35 k-points) to 3.2 min (bands at 273 k-points) on 16 vCPUs (AMD EPYC), summing to 63 min.", "BoltzTraP2, band interpolation and Boltzmann transport, 6 runs (18 atoms, 18 bands): from 6 s (35 irreducible k-points) to 83 s (2,736 irreducible k-points) on 4 vCPUs (AMD EPYC), summing to 2.2 min.", "Together these used 17 vCPU-hours."]}}